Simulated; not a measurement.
{"formula": "Zn2TiO4", "space_group": "Imma", "property": "electronic permittivity and Born charges", "method": {"name": "HSE06 perturbation theory, with the ions held, on the structure from r²SCAN", "program": "dft", "known_error": "In our tests of HSE06 on 19 crystals without moments, the electronic permittivity was typically 2% from the measured one, and at worst 35% too low."}, "notes": ["The indices and the reflectance, at normal incidence, hold well below the gap and above the vibrations, and the polarisability is by Clausius and Mossotti's relation. A single permittivity is a mean over directions, and the single index and the reflectance follow from the mean electronic permittivity. The principal indices are listed lowest first, and the birefringence is their spread.", "Tensors have x along a and y in the plane of a and b, and a Born tensor is that of the atom at its site's listed position, with a row for each direction of the field. An element's sites are numbered in the structure's order.", "The remaining notes are on the crystal's structure and ground state.", "The gap in r²SCAN is typically 20 to 30% too narrow, by our tests."], "caution": "Some of these results are doubtful; see the notes after them.", "values": {"electronic_permittivity": 4.42, "refractive_index": 2.1, "principal_refractive_indices": [1.998, 2.143, 2.161], "birefringence": 0.162, "reflectance_below_the_gap": 0.126, "electronic_polarisability_Å3_per_formula_unit": 9.6, "electronic_permittivity_tensor": [[3.99, 0, 0], [0, 4.67, 0], [0, 0, 4.59]], "born_charges_e": [{"site": "Zn1", "mean": 2.25, "tensor": [[2.32, 0, 0.71], [0, 2.22, 0], [1.03, 0, 2.23]]}, {"site": "Zn2", "mean": 2.46, "tensor": [[2.68, 0, 0], [0, 2.11, 0], [0, 0, 2.57]]}, {"site": "Ti", "mean": 5.17, "tensor": [[3.51, 0, 0], [0, 6.49, 0.21], [0, 0.09, 5.52]]}, {"site": "O1", "mean": -2.36, "tensor": [[-1.65, 0, 0], [0, -2.16, 0.15], [0, 0.07, -3.28]]}, {"site": "O2", "mean": -2.58, "tensor": [[-2.61, 0, 0.23], [0, -3.25, 0], [0.31, 0, -1.88]]}]}, "measured": ["Measured on Zn2TiO4 (Fd-3m): refractive index 2.17 (at 589 nm)."], "structure": {"cell": {"a": 5.883, "b": 5.96, "c": 8.612}, "sites": [["Zn", "4c", 0.25, 0.25, 0.25], ["Zn", "4e", 0, 0.25, 0.6388], ["Ti", "4a", 0, 0, 0], ["O", "8h", 0, 0.0131, 0.2255], ["O", "8i", 0.2246, 0.25, 0.997]], "relaxed_in": "r²SCAN", "starting_structure": "a calculated one from the Materials Project"}, "ground_state": {"method": "r²SCAN", "program": "dft", "energy_above_hull_meV_per_atom": 31, "magnetic_order": "none"}, "notes_on_the_results": {"notes": ["The structure's stability wasn't tested in HSE06. In r²SCAN a vibration at Γ is imaginary, at 22i cm⁻¹.", "The remaining notes are on the crystal's structure and ground state.", "Another structure of this formula, a measured one (COD 1544334) in space group P4_322, lies 19 meV per atom below the crystal."]}, "run_times": {"this_property": ["HSE06 single point (14 atoms, 3×3×3 k-mesh): 12 s on 16 vCPUs (AMD EPYC).", "HSE06 DFPT permittivity and Born charges with their ground state (14 atoms, 3×3×3 k-mesh, 4×4×4 k-mesh for the field's response in a reduced basis, 288-point k-mesh for the sum of the electric susceptibility, 2×2×2 k-mesh for the exact exchange in that response): 14 min on 16 vCPUs (AMD EPYC).", "Together these used 3.7 vCPU-hours."]}}